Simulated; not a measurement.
{"fragment": "AlH(CH3)", "formula": "AlCH4", "covered_by": "Al*, 4 in the cell, or 3.9 a nm²", "face": "IrAl(110)", "about": "Part of a network of reactions for the thermal atomic layer deposition of IrAl on itself. The slab was cut from the crystal at rev-vdW-DF2's lattice (a = 3.006 Å), and is 6.5 Å thick, with its lowest 50% of atoms held and Al and Ir outermost. In rev-vdW-DF2 it had the lowest surface energy, by only 1 to 3%, of 8 endings of 5 low-index faces that aren't polar, each in its smallest cell, at chemical potentials midway between those of the film's equilibria with its two neighbouring solids. In rev-vdW-DF2's tests of this slab with Cl, CO and an adatom, a finer k-mesh than the energies' moved an energy of adsorption by up to 0.04 eV (2.2%), a wider cell (where the site was the same) by 0.02 eV (1.0%), and more held layers by 0.08 eV (4.1%), where the percentages are of those energies' mean size.", "method": "Plane-wave PAW DFT in our DFT code. rev-vdW-DF2 made the structures and vibrations, from starts that learned potentials proposed, and r²SCAN+rVV10, optB88-vdW and RPBE are single points on those structures. optB88-vdW is close kin to rev-vdW-DF2, so their agreement shows little. RPBE has no dispersion, so it binds large fragments too weakly, to the slab and to each other. A star marks what is adsorbed. Energies are electronic, with no zero-point energy unless they say so. PET-MAD ran with D3 dispersion. The slab is Al32Ir32, with its lowest 32 atoms held, in a cell of 1.02 nm² by 25 Å, with a dipole correction. Its k-mesh is 2×2 shifted for structures and 3×3 for energies, which are extrapolated from a Gaussian smearing of 0.2 eV. Each energy had a search for lower electronic states. rev-vdW-DF2's also tested for a magnet, and the other methods have spin only where it found one. In a bond or a structure the slab's atoms are marked (s) and the layer's (l), and z is from the slab's highest atom under the layer alone. Atoms count as bonded within 1.22 times the sum of their covalent radii plus 0.1 Å, and hollows of different stacking aren't told apart. Wavenumbers are with the slab held still, so by the reduced mass the stretch of a bond to one of its atoms is too low, by up to about half where that atom is much the lighter. The layer is held still too, so the stretch of a heavy atom's bond to one of its light atoms can be several times too low. The layer serves as the surface. Its atoms stay near their places in the lowest arrangement found in which all touch the slab, and none of the slab's moves by over about 1.8 Å. Each energy is taken against that layer alone. Whatever the equation names is added to the whole layer. Whether such a layer would form, or last at a process's temperature, isn't tested here.", "the_layer_alone_in_rev-vdW-DF2": {"copies_by_their_bonds": {"Al to 2 Al and 2 Ir": 4}}, "known_errors": ["Against 9 binding energies of H, O and small molecules on Ru, Rh and Ir, derived from measurements, the mean absolute error was 0.33 eV (29% of the mean size) in rev-vdW-DF2, 0.49 (43%) in r²SCAN+rVV10, 0.33 (29%) in optB88-vdW and 0.29 (25%) in RPBE. In rev-vdW-DF2, all of them were too strong. RPBE's error is mostly that of NH₃ and two alkanes, which it binds too weakly or not at all. In rev-vdW-DF2, 7 differences between them of over 0.2 eV (0.61 on average) were 25% off, and 100% had the right sign. So rev-vdW-DF2 missed our pass mark (0.2 eV and 25%, with differences under 50% off and 85% right in sign). Trends between faces are barely tested. No measured case had a halogen, a precursor or a large ligand, or was on Mo or a compound.", "In all 26 whole reactions that were checked against tabulated enthalpies (of metal halides, carbonyls and RuO₄), all four methods put the way from the gaseous precursor to the film too far uphill, by a mean 1.6 to 1.9 eV a molecule (47% to 57% of the mean size). Their spread doesn't show this error, and how it's shared among the steps is unknown.", "That check is of clean faces. Among spectators only two values were checked, water's binding among O on Ru and CO's barrier to burning among O on Rh (with 0.44 of a layer, against the measured 0.5), and the mean absolute error was 0.18 eV (20% of the mean size) in rev-vdW-DF2, 0.33 (37%) in r²SCAN+rVV10, 0.18 (21%) in optB88-vdW and 0.27 (30%) in RPBE. These are too few for a pass.", "A lower arrangement may exist. A fragment that is no step's reactant has seldom had such a start.", "Of 161 random states and tops on covered faces, a search twice as long from another seed found one lower by over 0.1 eV for 29 (18%), by 1.12 eV at most, and only a higher one for 25. It found one for 1 of the 2 that had none.", "In 14 random cases with no spin in the narrower cells, VASP's r²SCAN+rVV10 gave the saddles' heights over their two ends within 0.008 eV of this program's on average (1.0% of their mean size), and 0.04 eV at worst."], "search": "The learned potential PET-MAD relaxed 40 starts, and then 16 changes to the lowest. Another learned potential relaxed the lowest again, with more starts. DFT relaxed 3 of the proposed structures.", "reaction": "Al(solid) + CH4(g) → AlH(CH3)*", "its_energy_eV": {"covered": {"rev-vdW-DF2": -0.72, "r²SCAN+rVV10": -0.84, "optB88-vdW": -0.83, "RPBE": -0.27, "range": "0.57 eV, 86% of their mean size (0.12 eV without RPBE)", "signs": "agree"}, "clean": {"rev-vdW-DF2": -1.83, "r²SCAN+rVV10": -2.11, "optB88-vdW": -1.85, "RPBE": -1.44}}, "rise_from_the_clean_face_eV": {"rev-vdW-DF2": 1.11, "r²SCAN+rVV10": 1.27, "optB88-vdW": 1.02, "RPBE": 1.17, "range": "0.25 eV, 22% of their mean size (0.25 eV without RPBE)", "signs": "agree"}, "in_rev-vdW-DF2": {"bonded": "Al to 4 Al and 2 Ir; H to 1 Al", "bonded_on_the_clean_face": "Al to 2 Al and 2 Ir; H to 1 Ir", "bonds_to_the_slab_Å": {"Al1–Ir(s)": [2.58, 2.58], "Al1–Al(s)": [2.62, 3.13], "Al1–Al(l)": [3.11, 3.12], "H6–Al(s)": [1.83]}, "own_bonds_Å": {"Al1–C2": 1.98, "C2–H3": 1.1, "C2–H4": 1.1, "C2–H5": 1.1, "Al1–H6": 1.73}, "bader_charge_e": 0.48, "bader_charges_e": {"Al1": 2.07, "C2": -0.72, "H3": -0.01, "H4": -0.01, "H5": -0.01, "H6": -0.86}, "work_function_eV": {"the_layer_alone": 4.16, "with_it": 4.31}, "wavenumbers_cm-1": "70 78 108 169 215 233 622 625 639 655 1100 1171 1375 1390 1398 2919 2996 3004", "structure_Å": "Al1 0.00 0.00 1.95; C2 -0.71 0.50 3.73; H3 -1.61 1.13 3.61; H4 -1.01 -0.39 4.31; H5 0.02 1.06 4.32; H6 1.41 -1.00 2.10; Al(s) -1.95 1.37 -0.08; Al(s) 1.66 -1.18 0.30; Ir(s) -1.02 -1.08 -0.16; Ir(s) 0.67 1.32 -0.16; Al(l) -1.89 -2.47 1.73; Al(l) 1.70 2.60 1.73"}, "doubts": ["Some of these results are doubtful; see the notes after them."], "notes_on_the_results": {"doubts": ["In rev-vdW-DF2 1 of 3 starts of AlH(CH3)* didn't stay as they were. The lowest of those became Al(CH3)* + H*, 0.74 eV below the given state, which may be short-lived.", "AlH(CH3)* on the clean face is 0.80 eV higher in rev-vdW-DF2 in the lowest pose found with no bond past the usual limit."]}, "run_times": ["a search for a fragment's layers with the learned potential PET-MAD (84 atoms): 885 s on 16 vCPUs (AMD EPYC).", "anneals by molecular dynamics, and relaxations with a learned potential, and not DFT (68 atoms): 103 s on one shared H100.", "relaxations with a learned potential, and not DFT, 2 runs (68 to 74 atoms): 1 to 19 s each on one shared H100.", "rev-vdW-DF2 relaxation of a slab in our DFT code, 8 runs (68 to 74 atoms): 38 to 403 s each on 16 vCPUs (AMD EPYC, Intel Xeon).", "rev-vdW-DF2 single point on a slab in our DFT code, with a search for lower electronic states, 4 runs (68 to 74 atoms): 30 to 775 s each on 16 vCPUs (AMD EPYC, Intel Xeon).", "a search for a fragment's poses with the learned potential PET-MAD (74 atoms): 310 s on 16 vCPUs (Intel Xeon).", "r²SCAN+rVV10 single point on a slab in our DFT code, with a search for lower electronic states, 2 runs (68 to 74 atoms): 106 to 124 s each on 16 vCPUs (AMD EPYC).", "optB88-vdW single point on a slab in our DFT code, with a search for lower electronic states, 2 runs (68 to 74 atoms): 37 to 75 s each on 16 vCPUs (AMD EPYC, Intel Xeon).", "RPBE single point on a slab in our DFT code, with a search for lower electronic states, 2 runs (68 to 74 atoms): 22 to 30 s each on 16 vCPUs (AMD EPYC).", "rev-vdW-DF2 force constants of an adsorbate by finite differences in our DFT code (74 atoms): 353 s on 16 vCPUs (AMD EPYC)."]}